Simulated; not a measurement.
{"formula": "Fr2In(IO3)6", "space_group": "R-3", "property": "relaxed structure and formation energy", "method": {"name": "r²SCAN", "program": "our DFT code", "known_error": "On oxides and halides in our tests, it missed measured formation enthalpies by 0.07 eV per atom and volumes by 1% on average."}, "notes": ["The values with spin–orbit coupling rest on a further run, with no atom moved and the spins started along c. All the others leave it out. In our tests on six compounds, our DFT code and VASP differed by 0.01 eV per atom on average in the coupling's effect on the formation energy.", "The hull is built from a list of measured and predicted phases of these elements, in the same method. Most of those were relaxed by a learned potential and then loosely by DFT, which in a few left the potential's cell as it was.", "The states at the Fermi level are averaged over about 0.1 eV.", "A label such as O1 counts that element's sites, in the structure's order.", "Our list of phases has no other structure of this formula, so none was compared.", "Nearly all the compounds of Fr from which the hull is built are copies of like elements' compounds, so a missing competing phase is likelier than usual.", "Francium has no stable isotope, so this crystal is radioactive.", "Without a U, r²SCAN can turn an insulating oxide or halide with moments into a metal.", "r²SCAN can give a metal moments that are too large, or that the real one lacks, and can choose the wrong order."], "caution": "Some of these results are doubtful; see the notes after them.", "structure": {"cell": {"a": 11.96, "c": 11.875}, "sites": [["Fr", "6c", 0, 0, 0.339], ["In", "3a", 0, 0, 0], ["I", "18f", 0.0245, 0.4038, 0.7773], ["O", "18f", 0.0275, 0.5743, 0.3606], ["O", "18f", 0.0392, 0.1528, 0.1152], ["O", "18f", 0.0591, 0.5409, 0.1331]], "relaxed_in": "r²SCAN", "before_relaxation": {"source": "a guess, made by putting other elements into another crystal's structure, with its cell estimated from like compounds, by learned potentials and a fit to DFT's volumes", "space_group": "R-3", "cell": {"a": 11.912, "c": 11.806}, "sites": [["Fr", "6c", 0, 0, 0.3381], ["In", "3a", 0, 0, 0], ["I", "18f", 0.0212, 0.4068, 0.7803], ["O", "18f", 0.0336, 0.5738, 0.3605], ["O", "18f", 0.0555, 0.1578, 0.1163], ["O", "18f", 0.0659, 0.5401, 0.127]]}}, "values": {"formation_energy_eV_per_atom": -0.648, "energy_above_hull_meV_per_atom": 42, "band_gap_eV": 0.0, "states_at_fermi_level_per_eV_per_atom": 0.4, "unenhanced_sommerfeld_coefficient_mJ_per_K2_per_mol_of_atoms": 0.95, "density_g_per_cm3": 5.45, "volume_Å3_per_atom": 18.16, "magnetic_order": "ferromagnetic", "kind_of_order_is_decided_in_this_method": false, "net_moment_μB_per_formula_unit": 0.99, "formation_energy_with_spin_orbit_eV_per_atom": -0.634, "band_gap_with_spin_orbit_eV": 0.0, "states_at_fermi_level_with_spin_orbit_per_eV_per_atom": 0.41, "dimensions_of_bonding": 3, "is_polar": false, "nearest_neighbours_Å": {"I–O": 1.8, "In–O": 2.14, "Fr–O": 3.12}, "neighbours": {"Fr": "12 O at 3.12 to 3.66 Å [3 more O at 4.39 Å]", "In": "6 O at 2.14 Å [InO₆ octahedron, angles 83 to 97°]", "I": "3 O (1 at 1.80, 1 at 1.82 and 1 at 1.83 Å) [IO₃ trigonal pyramid]", "O1": "1 I at 1.82 Å and 1 Fr at 3.27 Å", "O2": "1 I at 1.83 Å, 1 In at 2.14 Å (I–O–In 137°) and 1 Fr at 3.12 Å", "O3": "1 I at 1.80 Å and 2 Fr at 3.22 and 3.66 Å"}, "shortest_distances_of_other_pairs_Å": {"Fr–Fr": 3.82}, "lowest_mixture_of_other_formulas": [{"formula": "In(IO3)3", "space_group": "R-3", "share_of_atoms": 0.481, "formation_energy_eV_per_atom": -0.598, "structure_is_from": "the Materials Project"}, {"formula": "Fr2I4O11", "space_group": "P2_1/c", "share_of_atoms": 0.315, "formation_energy_eV_per_atom": -0.697, "structure_is_by_analogy": true}, {"formula": "FrIO3", "space_group": "R3m", "share_of_atoms": 0.185, "formation_energy_eV_per_atom": -0.983, "structure_is_by_analogy": true}, {"formula": "O2", "space_group": "C2/m", "share_of_atoms": 0.018, "formation_energy_eV_per_atom": -0.028, "structure_is_from": "the Materials Project"}], "energy_above_that_mixture_meV_per_atom": 42}, "notes_on_the_results": {"notes": ["DFT reaches this structure both by itself and after a learned potential has taken the relaxation's first steps. No distortion of lower symmetry was looked for, except any that an order of spins or orbitals brings, so the crystal may be unstable against one.", "Through its 6 O, In shares corners with 6 I. Through its 3 O, I shares a corner with 1 In. That count leaves out Fr.", "The formation energy is relative to bcc Fr (a calculated form, as the solid has never been made), tetragonal In, solid I₂ and O₂ molecules.", "The relaxed crystal is itself among the listed phases, one built by analogy with a form of Cs₂InI₆O₁₈.", "The magnetic order is undecided, since the lowest states are too close to rank with confidence.", "Its Fermi level lies about 0.1 eV below a gap of about 3.9 eV, with 1 hole between them for every 27 atoms. A functional without exact exchange, or a high symmetry, can spread out a carrier that the real crystal traps."]}, "run_times": {"relaxation_and_ground_state": ["The learned potential PET-MAD, first guess at the structure, which DFT may not use (27 atoms): 19 s on 4 vCPUs (Intel Xeon).", "Our DFT code, r²SCAN single point, 12 runs: from 23 s to 5.1 min (both of those: 27 atoms, 54 k-points, spin-polarised, light settings) on 16 vCPUs (Intel Xeon), summing to 18 min.", "Our DFT code, r²SCAN single point (27 atoms, 54 k-points, light settings): 43 s on 4 vCPUs (Intel Xeon).", "Our DFT code, r²SCAN relaxation, 2 runs (27 atoms, spin-polarised, 7 steps): 4.8 min (100 k-points) and 4.8 min (54 k-points) on 16 vCPUs (Intel Xeon).", "Our DFT code, r²SCAN single point with band energies, 3 runs (27 atoms, 250 k-points, spin-polarised): from 2.9 min (bands at 7 k-points) to 4.4 min (bands at 40 k-points) on 16 vCPUs (Intel Xeon), summing to 11 min.", "Our DFT code, r²SCAN single point with density of states (27 atoms, 54 k-points, 432-point k-mesh for the density of states, spin-polarised): 48 s on 16 vCPUs (AMD EPYC).", "Our DFT code, r²SCAN+SOC single point with density of states (27 atoms, 54 k-points, 432-point k-mesh for the density of states): 21 min on 16 vCPUs (Intel Xeon).", "Together these used 16 vCPU-hours."]}}